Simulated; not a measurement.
{"material": "amorphous Ta₆₅Al₂₇Zr₈ oxide", "nominal_atomic_percent": {"Al": 8.46, "O": 68.65, "Ta": 20.38, "Zr": 2.51}, "how_its_cells_were_made": "The learned potential PET-MAD-S 1.6 cooled 6 melts of about 100 atoms (starting temperature 4100 to 4300 K) at 91 to 95 K/ps, with its pressure corrected to DFT's, to 45% of their starting temperature, and then to 300 K in a few ps. VASP, in r²SCAN+rVV10 without spin, then relaxed each glass's atoms and volume at 0 K. Springs kept the hot anions from pairing. So fast a quench leaves more disorder than a real glass has, and the composition may really crystallise or unmix.", "cell": "Number 5 of 6. One cell's values scatter about the glass's.", "atoms_in_the_cell": {"Al": 8, "O": 68, "Ta": 20, "Zr": 3}, "structure": {"method": "A learned potential's quench, last relaxed in r²SCAN+rVV10 by our DFT code.", "cubic_cell_side_angstrom": 11.04, "positions_angstrom": {"Al": [[5.9, 10.12, 2.8], [9.76, 2.42, 1.9], [7.41, 9.5, 10.18], [0.42, 9.1, 7.01], [0.03, 4.91, 10.57], [2.99, 2.98, 3.08], [0.74, 8.59, 4.25], [0.01, 6.1, 6.12]], "O": [[2.94, 8.72, 10.78], [1.32, 10.27, 3.22], [10.83, 3.16, 10.64], [8.04, 4.14, 4.27], [6.1, 5.89, 3.07], [3.22, 3.12, 9.48], [3.23, 6.33, 10.88], [10.23, 9.44, 4.53], [0.94, 0.75, 9.73], [2.57, 8.69, 4.49], [6.92, 7.85, 6.2], [8.04, 3.15, 7.1], [9.98, 4.12, 2.21], [0.71, 5.62, 1.05], [0.93, 9.92, 0.61], [1.21, 4.94, 6.65], [7.93, 8.55, 0.73], [3.1, 0.39, 0.45], [9.21, 1.69, 3.45], [5.84, 8.33, 2.55], [4.03, 0.74, 5.61], [1.37, 1.28, 5.03], [7.36, 10.28, 3.69], [6.76, 11.04, 9.53], [1.52, 10.18, 6.12], [3.2, 7.22, 2.33], [5.15, 4.4, 11.0], [3.93, 5.26, 7.89], [10.26, 3.81, 8.15], [5.83, 2.0, 10.49], [6.54, 2.22, 4.92], [9.25, 1.35, 8.74], [4.79, 7.58, 8.44], [6.19, 3.2, 2.26], [9.71, 9.01, 7.22], [1.7, 3.75, 3.98], [0.57, 7.59, 2.76], [5.62, 2.02, 7.57], [5.54, 9.34, 10.62], [5.66, 4.51, 5.82], [8.38, 2.32, 0.81], [1.5, 4.97, 9.55], [4.4, 9.98, 3.74], [10.31, 3.16, 5.54], [3.13, 3.19, 6.39], [7.58, 3.67, 9.6], [7.23, 5.92, 7.87], [0.64, 7.71, 5.9], [9.6, 6.21, 7.15], [8.78, 0.67, 5.68], [4.51, 6.93, 5.18], [8.88, 6.86, 2.44], [10.83, 7.77, 0.09], [1.24, 9.21, 8.57], [7.62, 8.27, 8.99], [3.76, 10.82, 9.19], [9.69, 10.44, 2.11], [5.67, 0.09, 1.41], [2.92, 3.52, 1.43], [9.55, 5.57, 9.94], [4.4, 3.27, 4.05], [7.57, 5.17, 0.95], [10.61, 5.7, 4.48], [0.32, 1.65, 1.68], [2.87, 1.19, 3.03], [5.91, 6.88, 0.15], [1.2, 2.47, 7.66], [9.17, 10.13, 10.28]], "Ta": [[2.46, 4.19, 8.01], [8.32, 7.77, 7.38], [2.07, 10.29, 9.82], [10.86, 2.18, 9.05], [4.17, 7.97, 3.69], [8.51, 2.53, 5.36], [5.03, 0.26, 10.7], [7.08, 6.89, 1.66], [6.2, 4.19, 3.92], [9.09, 10.8, 3.96], [8.72, 4.79, 8.47], [2.63, 10.79, 4.73], [10.45, 5.84, 2.68], [4.86, 2.39, 5.93], [1.13, 3.0, 5.6], [3.36, 4.36, 10.9], [9.81, 9.24, 0.65], [6.89, 3.44, 0.54], [1.62, 0.4, 1.74], [4.55, 7.71, 10.22]], "Zr": [[5.46, 6.31, 6.86], [7.25, 1.83, 8.74], [1.65, 7.5, 0.94]]}}, "density": {"method": "The volume that VASP's r²SCAN+rVV10 gave after the learned potential's quench.", "known_error": "It was 4% from the measured density (root mean square) in 45 oxide glasses and dense films.", "g_per_cm3": 6.41}, "thermal_conductivity": {"method": "Calculated by the harmonic theory of Allen and Feldman, in r²SCAN+rVV10 without spin, by our plane-wave PAW DFT code. That relaxed the cell's atoms again at its volume, to 0.003 eV/Å, and found its force constants by perturbation theory, at 500 eV and Γ. They were interpolated to 4×4×4 wavevectors, with the long-ranged forces of the Born charges. A mode's diffusivity sums its couplings to the others by the heat flux, and we gave that sum's delta function a Gaussian's standard deviation of 1.2 meV, which is four spacings of the lower half of the modes. The modes have Bose–Einstein statistics, and the structure is frozen at every temperature. Anharmonicity, the long free paths of sound waves, any electrons' heat and a film's interfaces are left out.", "known_error": "It usually reads low, and it failed its check on films. For about 55 bulk oxide glasses at room temperature, it gave a median 0.8 of the measured value, and 0.65 to 1.1 for eight in ten. About a quarter of those were measured as diffusivities, which we multiplied by our own heat capacities. For 19 oxide and nitride films the median was 0.8 too, but that range was 0.5 to 1.6, and it predicted the changes between one laboratory's films no better than assuming none. In–Zn and In–Ga–Zn oxides read 0.45 to 0.75, and no oxide of Hf or Zr could be checked. Other temperatures are nearly unchecked, and the cold values can be much lower still, as Si₃N₄'s was at 100 K.", "at_300_k_w_per_m_k": 0.715, "along_x_y_and_z_at_300_k_w_per_m_k": [0.777, 0.669, 0.699], "by_temperature_w_per_m_k": {"100 K": 0.361, "150 K": 0.494, "200 K": 0.59, "250 K": 0.661, "300 K": 0.715, "400 K": 0.787, "500 K": 0.829, "600 K": 0.856}}, "dielectric_response": {"method": "Perturbation theory in r²SCAN+rVV10 by our DFT code, on a shifted 2×2×2 mesh, with the ions' part from the harmonic modes at Γ. One soft mode can dominate that part in a cell.", "known_error": "These weren't themselves checked against measurements. In 356 oxide cells both constants were a median 2% above those of a method in VASP, whose static constant erred by about 25% against measured oxides. That one was 1.6 to 1.8 times too high for five of nine films with much La or Zr, and only 0.4 to 0.6 of the four highest measured constants, those of Nb₂O₅, SrTa₂O₆, LaLuO₃ and a bismuth borate.", "electronic_dielectric_constant": 3.83, "static_dielectric_constant": 14.1, "mean_born_charges_e": {"Al": 3.32, "O": -2.3, "Ta": 5.65, "Zr": 5.53}}, "run_times": ["r²SCAN+rVV10 relaxation, perturbation theory with a field and Allen–Feldman sums in our DFT code (99 atoms): 499 s on 16 vCPUs (AMD EPYC)."]}